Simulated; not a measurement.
{"series": "The Ti–Si system", "what_changes": "the share of Si, and with it the structure", "about": "These values are gathered from the members' own records, and the series may have further members that aren't given here. A pair of members is compared in the methods that have both. The methods disagree on it if two put it in opposite orders, each by more than any stated margin, and it's otherwise too close to tell if one is within that margin. Signs are counted likewise. A percentage is null where the mean size is within the margin. Agreement between methods doesn't show that they're right.", "quantities": [{"quantity": "the mean ρλ at 295 K, in 1e-16 Ω m²", "methods_and_checks": ["Plane-wave PAW DFT in our DFT code, on perfect crystals, each at its functional's own 0 K lattice."], "members": [{"member": "Cu (fcc), as the reference", "r²SCAN": 6.57, "PBEsol": 6.52, "RPBE": 6.92, "r²SCAN with spin–orbit coupling": 6.58, "LAK": 6.59, "TASK": 6.57, "HSE06": 6.58, "r²SCAN in VASP": 6.57}, {"member": "Ti (hcp)", "note": "Its lattice has imaginary harmonic phonons at 295 K in r²SCAN, of up to 1.9i meV. Whether the real crystal keeps this structure wasn't calculated. In HSE06 the program warned of a possible lower state, with a gap or unpaired spins, though true metals can get that warning too. A search of the primitive cell found none.", "r²SCAN": 11.9, "PBEsol": 11.2, "RPBE": 11.9, "r²SCAN with spin–orbit coupling": 11.9, "LAK": 12.3, "TASK": 12.3, "HSE06": 13.3, "r²SCAN in VASP": 12.1}, {"member": "Ti5Si3 (Mn5Si3 type)", "note": "In HSE06 the program warned of a possible lower state, with a gap or unpaired spins, though true metals can get that warning too. A search of the primitive cell found one 0.73 meV an atom lower, with moments of up to 0.56 µB. All other HSE06 values here are of the higher state. In HSE06 the lower one's mean ρλ is 31e-16 Ω m², or 1.31 times the higher one's. Hybrids tend to overstate metals' magnetism, and no finer mesh was tried, so the real crystal may have no such state.", "r²SCAN": 22.1, "PBEsol": 21.5, "RPBE": 22.4, "r²SCAN with spin–orbit coupling": 22.1, "LAK": 22.1, "TASK": 22.2, "HSE06": 23.7}, {"member": "TiSi (FeB type)", "r²SCAN": 31.2, "PBEsol": 29.8, "RPBE": 31.2, "r²SCAN with spin–orbit coupling": 31.5, "LAK": 31.8, "TASK": 31.8, "HSE06": 34.7}, {"member": "TiSi2 (C49)", "r²SCAN": 22.7, "PBEsol": 21.2, "RPBE": 23.6, "r²SCAN with spin–orbit coupling": 22.8, "LAK": 22.6, "TASK": 22.9, "HSE06": 23.4}, {"member": "TiSi2 (C54)", "note": "In HSE06 the program warned of a possible lower state, with a gap or unpaired spins, though true metals can get that warning too. A search of the primitive cell found none.", "r²SCAN": 12.1, "PBEsol": 12.1, "RPBE": 12.3, "r²SCAN with spin–orbit coupling": 12.1, "LAK": 12.0, "TASK": 12.2, "HSE06": 12.5}], "agreement": {"margin": 0.05, "PBEsol against r²SCAN": {"on_each_member's_sign": {"agree": 6, "disagree": 0}, "on_each_pair's_order": {"agree": 14, "disagree": 1}, "mean_difference": -0.708, "mean_absolute_difference_as_percent_of_the_mean_size": 4.0, "mean_absolute_difference_in_changes_between_members_as_percent_of_their_mean_size": 7.0}, "RPBE against r²SCAN": {"on_each_member's_sign": {"agree": 6, "disagree": 0}, "on_each_pair's_order": {"agree": 15, "disagree": 0}, "mean_difference": 0.292, "mean_absolute_difference_as_percent_of_the_mean_size": 1.6, "mean_absolute_difference_in_changes_between_members_as_percent_of_their_mean_size": 3.4}, "r²SCAN with spin–orbit coupling against r²SCAN": {"on_each_member's_sign": {"agree": 6, "disagree": 0}, "on_each_pair's_order": {"agree": 15, "disagree": 0}, "mean_difference": 0.0683, "mean_absolute_difference_as_percent_of_the_mean_size": 0.4, "mean_absolute_difference_in_changes_between_members_as_percent_of_their_mean_size": 1.1}, "LAK against r²SCAN": {"on_each_member's_sign": {"agree": 6, "disagree": 0}, "on_each_pair's_order": {"agree": 14, "disagree": 1}, "mean_difference": 0.137, "mean_absolute_difference_as_percent_of_the_mean_size": 1.1, "mean_absolute_difference_in_changes_between_members_as_percent_of_their_mean_size": 3.0}, "TASK against r²SCAN": {"on_each_member's_sign": {"agree": 6, "disagree": 0}, "on_each_pair's_order": {"agree": 14, "disagree": 1}, "mean_difference": 0.233, "mean_absolute_difference_as_percent_of_the_mean_size": 1.3, "mean_absolute_difference_in_changes_between_members_as_percent_of_their_mean_size": 2.4}, "HSE06 against r²SCAN": {"on_each_member's_sign": {"agree": 6, "disagree": 0}, "on_each_pair's_order": {"agree": 13, "disagree": 2}, "mean_difference": 1.27, "mean_absolute_difference_as_percent_of_the_mean_size": 7.1, "mean_absolute_difference_in_changes_between_members_as_percent_of_their_mean_size": 13.1}, "r²SCAN in VASP against r²SCAN": {"on_each_member's_sign": {"agree": 2, "disagree": 0}, "on_each_pair's_order": {"agree": 1, "disagree": 0}, "mean_difference": 0.1, "mean_absolute_difference_as_percent_of_the_mean_size": 1.1, "mean_absolute_difference_in_changes_between_members_as_percent_of_their_mean_size": 3.8}}}, {"quantity": "the bulk's mean phonon-limited resistivity at 295 K, in µΩ cm", "methods_and_checks": [{"for": ["Cu (fcc), as the reference", "Ti (hcp)"], "about": "Plane-wave PAW DFT in our DFT code, on perfect crystals, each at its functional's own 0 K lattice. The linearised Boltzmann equation was solved with harmonic phonons and their couplings from density-functional perturbation theory. It leaves out thermal expansion, anharmonicity, defects, and scattering by other electrons or by spins. A mean resistivity is that of the mean conductivity. A mean free path is the Fermi surface's ρλ over the resistivity, unless it's weighted by the current. This method passed its lab check on elemental metals. At room temperature the main method differed from the measured phonon-limited resistivities of 7 nonmagnetic cubic metals by 8% on average (6 too low), and gave no value for one hexagonal one. In the one magnet, whose scattering by spins it leaves out, it was 55% too low. It differed from less certain values for Ru by 13% on average (all too low)."}, {"for": ["Ti5Si3 (Mn5Si3 type)", "TiSi (FeB type)", "TiSi2 (C49)", "TiSi2 (C54)"], "about": "Plane-wave PAW DFT in our DFT code, on perfect crystals, each at its functional's own 0 K lattice. The linearised Boltzmann equation was solved with harmonic phonons and their couplings from density-functional perturbation theory. It leaves out thermal expansion, anharmonicity, defects, and scattering by other electrons or by spins. A mean resistivity is that of the mean conductivity. A mean free path is the Fermi surface's ρλ over the resistivity, unless it's weighted by the current. This method missed its lab check. At room temperature the main method differed from the measured phonon-limited resistivities of 10 compounds by a factor of 1.6 on average (7 too low). Studies of one compound can differ by 70%. It differed from 16 less certain values, most of which include defects' resistance, by a factor of 1.9 on average (15 too low)."}], "members": [{"member": "Cu (fcc), as the reference", "r²SCAN": 1.66, "PBEsol": 1.62, "RPBE": 1.87}, {"member": "Ti (hcp)", "note": "Its lattice has imaginary harmonic phonons at 295 K in r²SCAN, of up to 1.9i meV. Whether the real crystal keeps this structure wasn't calculated.", "PBEsol": 48.3, "RPBE": 45.1}, {"member": "Ti5Si3 (Mn5Si3 type)", "r²SCAN": 45.5, "PBEsol": 43.6, "RPBE": 49.3}, {"member": "TiSi (FeB type)", "r²SCAN": 20.5, "PBEsol": 19.2, "RPBE": 22.3}, {"member": "TiSi2 (C49)", "r²SCAN": 17.0, "PBEsol": 15.5, "RPBE": 18.5}, {"member": "TiSi2 (C54)", "r²SCAN": 11.0, "PBEsol": 10.6, "RPBE": 12.2}], "agreement": {"margin": 0.05, "RPBE against PBEsol": {"on_each_member's_sign": {"agree": 6, "disagree": 0}, "on_each_pair's_order": {"agree": 14, "disagree": 1}, "mean_difference": 1.74, "mean_absolute_difference_as_percent_of_the_mean_size": 12.1, "mean_absolute_difference_in_changes_between_members_as_percent_of_their_mean_size": 16.2}, "r²SCAN against PBEsol": {"on_each_member's_sign": {"agree": 5, "disagree": 0}, "on_each_pair's_order": {"agree": 10, "disagree": 0}, "mean_difference": 1.03, "mean_absolute_difference_as_percent_of_the_mean_size": 5.7, "mean_absolute_difference_in_changes_between_members_as_percent_of_their_mean_size": 5.2}}}, {"quantity": "the mean resistivity of a 10 nm square line with diffuse walls at 295 K, in µΩ cm", "methods_and_checks": ["Plane-wave PAW DFT in our DFT code, on perfect crystals, each at its functional's own 0 K lattice. Each film or square line is a flawless single crystal at 295 K, with the bulk's bands, and with walls that are assumed to scatter every electron diffusely. Grain boundaries, liners, surface states and confinement are left out, so the narrowest widths only show that model's limit. It's solved in the relaxation-time approximation, in which each state takes the transport time of the nearest patch of the Fermi surface in the bulk's full Boltzmann solution for scattering by phonons. A mean is over 192 evenly spread orientations, as for long grains in series. This model passed its lab check on elemental metals' films. With diffuse faces the main method differed from 16 measured rises in resistivity of thin single-crystal films, of 6 elemental metals and nearly all from one laboratory, by 39% on average (12 too low), where our limit for passing is 50%, and gave about half of the one magnet's. It differed from 12 less certain values by a factor of 1.5 on average. An earlier study of this model missed a stricter limit on more films. Lines are unchecked. No compound has a firm check."], "members": [{"member": "Cu (fcc), as the reference", "r²SCAN": 8.12, "PBEsol": 8.03, "RPBE": 8.68}, {"member": "Ti (hcp)", "note": "Its lattice has imaginary harmonic phonons at 295 K in r²SCAN, of up to 1.9i meV. Whether the real crystal keeps this structure wasn't calculated.", "PBEsol": 59.0, "RPBE": 56.2}, {"member": "Ti5Si3 (Mn5Si3 type)", "r²SCAN": 72.3, "PBEsol": 69.7, "RPBE": 76.4}, {"member": "TiSi (FeB type)", "r²SCAN": 50.7, "PBEsol": 48.1, "RPBE": 52.4}, {"member": "TiSi2 (C49)", "r²SCAN": 49.1, "PBEsol": 45.2, "RPBE": 50.8}, {"member": "TiSi2 (C54)", "r²SCAN": 23.3, "PBEsol": 22.9, "RPBE": 24.7}], "agreement": {"margin": 0.2, "RPBE against PBEsol": {"on_each_member's_sign": {"agree": 6, "disagree": 0}, "on_each_pair's_order": {"agree": 15, "disagree": 0}, "mean_difference": 2.71, "mean_absolute_difference_as_percent_of_the_mean_size": 8.6, "mean_absolute_difference_in_changes_between_members_as_percent_of_their_mean_size": 15.5}, "r²SCAN against PBEsol": {"on_each_member's_sign": {"agree": 5, "disagree": 0}, "on_each_pair's_order": {"agree": 10, "disagree": 0}, "mean_difference": 1.92, "mean_absolute_difference_as_percent_of_the_mean_size": 4.9, "mean_absolute_difference_in_changes_between_members_as_percent_of_their_mean_size": 6.6}}}]}